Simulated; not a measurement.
{"formula": "C12H14N10O", "space_group": "P-1", "property": "Bader charges", "method": {"name": "r²SCAN+rVV10, with Bader's analysis of the density", "program": "our DFT code", "known_error": "In our tests on over 100 crystals, our DFT code's and VASP's mean charges of an element differed by 0.01 e in the median, and by about 0.3 e at most, in perchlorates, where our DFT code's match a calculation with all the electrons."}, "notes": ["Sites are numbered by element in the order of the structure's list, and are given only where an element's atoms differ by 0.05 e or more.", "A Bader charge is not an oxidation state: in a salt it's usually smaller, and in an alloy it also counts how the atoms share the space.", "Our own script averages the atoms' charges, and gives any maximum of the density on a bond between two like atoms of a non-metal or metalloid to those atoms.", "The remaining notes are on the crystal's structure and ground state.", "In a crystal of molecules, the gap in r²SCAN+rVV10 was typically 35 to 45% narrower than by G₀W₀ in our tests."], "structure": {"cell": {"a": 8.061, "b": 9.581, "c": 10.02, "alpha": 109.6, "beta": 95.26, "gamma": 107.19}, "sites": [["C", "2i", 0.0157, 0.3399, 0.25], ["C", "2i", 0.1463, 0.3658, 0.0647], ["C", "2i", 0.1781, 0.1879, 0.159], ["C", "2i", 0.2345, 0.143, 0.6534], ["C", "2i", 0.2545, 0.0653, 0.1603], ["C", "2i", 0.2765, 0.9683, 0.0287], ["C", "2i", 0.295, 0.1362, 0.4354], ["C", "2i", 0.2989, 0.038, 0.2861], ["C", "2i", 0.3377, 0.8454, 0.0196], ["C", "2i", 0.362, 0.9144, 0.2753], ["C", "2i", 0.3882, 0.3687, 0.6276], ["C", "2i", 0.3813, 0.8181, 0.1434], ["H", "2i", 0.0802, 0.9548, 0.6955], ["H", "2i", 0.0988, 0.6672, 0.5783], ["H", "2i", 0.0951, 0.6723, 0.3277], ["H", "2i", 0.1179, 0.8395, 0.4412], ["H", "2i", 0.1259, 0.53, 0.6495], ["H", "2i", 0.1135, 0.5009, 0.9501], ["H", "2i", 0.1788, 0.1332, 0.8441], ["H", "2i", 0.2436, 0.3872, 0.8879], ["H", "2i", 0.2442, 0.9893, 0.9319], ["H", "2i", 0.3522, 0.7724, 0.9153], ["H", "2i", 0.3992, 0.8961, 0.3732], ["H", "2i", 0.432, 0.7241, 0.1383], ["H", "2i", 0.4924, 0.5821, 0.792], ["H", "2i", 0.4785, 0.4129, 0.3778], ["O", "2i", 0.068, 0.7249, 0.4193], ["N", "2i", 0.0512, 0.4182, 0.161], ["N", "2i", 0.0774, 0.2239, 0.2535], ["N", "2i", 0.0912, 0.6254, 0.6598], ["N", "2i", 0.1605, 0.0701, 0.7362], ["N", "2i", 0.1797, 0.4313, 0.9671], ["N", "2i", 0.2143, 0.251, 0.0598], ["N", "2i", 0.2175, 0.0555, 0.5118], ["N", "2i", 0.3241, 0.2988, 0.7165], ["N", "2i", 0.3802, 0.2915, 0.4853], ["N", "2i", 0.4655, 0.526, 0.6834]], "relaxed_in": "r²SCAN+rVV10", "starting_structure": "a measured one from the Crystallography Open Database"}, "values": {"mean_charges_e": {"C": 0.75, "H": 0.38, "O": -1.24, "N": -1.31}, "charges_of_unlike_sites_e": {"C1": 1.68, "C2": 1.67, "C3": 1.19, "C4": 1.71, "C5": -0.01, "C6": -0.02, "C7": 1.22, "C8": -0.01, "C9": -0.02, "C10": -0.04, "C11": 1.69, "C12": -0.03, "H1": 0.49, "H2": 0.52, "H3": 0.59, "H4": 0.62, "H5": 0.46, "H6": 0.47, "H7": 0.48, "H8": 0.5, "H9": 0.08, "H10": 0.06, "H11": 0.06, "H12": 0.09, "H13": 0.44, "H14": 0.51}, "mean_basin_volumes_Å3": {"C": 8.0, "H": 3.8, "O": 19.6, "N": 15.7}}, "ground_state": {"method": "r²SCAN+rVV10", "program": "our DFT code", "energy_above_hull_meV_per_atom": 96, "magnetic_order": "none"}, "notes_on_the_results": {"notes": ["The basins leave out 4% of the cell, where the density is under 0.001 electrons per bohr³."]}, "run_times": {"this_property": ["Our DFT code, r²SCAN+rVV10 single point with Bader charges (74 atoms, 60 k-points): 56 s on 16 vCPUs (Intel Xeon)."]}}